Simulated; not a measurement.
{"formula": "Zr5Si3", "space_group": "P6_3/mcm", "property": "surface energy and work function", "of": {"face": "(1 0 -1 1)", "termination": "half a plane of Zr, with Si at 0.58 Å beneath it as cut"}, "method": {"name": "r²SCAN on a slab", "program": "dft", "known_error": "In our r²SCAN tests, work functions were 0.2 eV too low on average and up to 0.7 (37 faces of 16 crystals), and five elements' mean surface energies within 21% of measurement; compounds' are untested."}, "notes": ["The surface stress is rough: in our test on one face of a metal, it went from 0.8 to 1.9 N/m with the mesh and the thickness.", "The cut leaves half of one plane on each side, and a face that ends in a whole plane can have very different values.", "The cut breaks 25.3 Zr–Zr (2.79 to 3.52 Å) and 22.5 Zr–Si (2.73 to 2.99 Å) bonds per nm², for the two new faces together.", "The slab is bare and stoichiometric. A learned potential (PET-OMat) chose its cut and starting positions, from which r²SCAN relaxed it. A reconstruction may have been missed, and no other thickness was tried."], "structure": {"cell": {"a": 7.997, "c": 5.573}, "sites": [["Zr", "4d", "1/3", "2/3", 0], ["Zr", "6g", 0.2543, 0, 0.25], ["Si", "6g", 0.6112, 0, 0.25]], "relaxed_in": "r²SCAN", "starting_structure": "a measured one from the Crystallography Open Database", "slab": {"atoms": 48, "thickness_A": 13.0, "surface_cell": {"a": 8.0, "b": 9.75, "gamma": 65.8}}}, "values": {"surface_energy_J_per_m2": 2.07, "work_function_eV": 3.34, "tensile_surface_stress_averaged_over_directions_N_per_m": 2.2, "outer_atoms_move_out_from_slab_middle_A": {"Zr": -0.26}}, "ground_state": {"method": "r²SCAN", "program": "dft", "energy_above_hull_meV_per_atom": 22, "magnetic_order": "none"}, "notes_on_the_results": {"notes": ["Another cut of this face gives 2.1 J/m², as the mean of its two sides."]}, "run_times": {"this_property": ["The learned potential PET-OMat, screening and relaxations of candidate slabs, 3 runs (at most 112 atoms): from 47 s (1 face) to 2.4 min (11 faces) on 16 vCPUs, summing to 4.2 min.", "r²SCAN relaxation in a fixed cell, 5 runs (cell with vacuum): from 2.1 min (32 atoms, 25 k-points, 5 steps) to 16 min (48 atoms, 20 k-points, 6 steps) on 16 vCPUs, summing to 38 min.", "r²SCAN single point, 9 runs: from 7 s (16 atoms, 588 k-points) to 2.0 min (48 atoms, 42 k-points, cell with vacuum) on 16 vCPUs (AMD EPYC), summing to 8.3 min.", "Together these used 14 vCPU-hours.", "These runs were for 5 cuts of its faces together."]}}